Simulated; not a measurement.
{"material": "amorphous La₅₂Al₂₁Lu₁₆Sc₁₁ oxide", "family": "amorphous high-κ oxides", "design": {"base": "La", "second": "Sc", "second_percent": 11, "third": "Lu", "third_percent": 16, "fourth": "Al", "fourth_percent": 21, "nitrogen": 0}, "nominal_atomic_percent": {"Al": 8.4, "La": 20.8, "Lu": 6.4, "O": 60.0, "Sc": 4.4}, "method": "One cell of this glass, which learned potentials quenched from the melt and DFT then relaxed. One cell's values scatter about the glass's. Springs kept the hot anions from pairing. So fast a quench leaves more disorder than a real glass has, and the composition may really crystallise or unmix. VASP then calculated the cells in r²SCAN+rVV10 at one k-point, without spin. A cell counts as relaxed if no force is over 0.15 eV/Å. A learned potential proposes how the ions follow a strain or a field, and directions in which it slides are pinned. That can leave one cell's modulus a fifth too high. The moduli are Voigt's averages, an upper bound. Neighbours are counted within 1.32 times the cation's usual distance to its three nearest anions, and their means are over the cations. The mean bond length averages each kind of bond's median. The formation energy is from the elements' crystals and molecules, whose runs had their own cutoff and k-meshes, with no correction. The electrons' responses are plain r²SCAN's. The spectrum is of independent electrons on a finer mesh, with the empty bands raised by HSE06's shift. Tauc's line is fitted where α is 30,000 to 200,000 per cm, and no gap is given where it ends well below the cells' lowest transitions. The index is at 633 nm, from ε∞ in a finite field, with that spectrum's dispersion.", "check_against_measurements": {"summary": "Against measurements on dense films and bulk glasses of oxides and oxynitrides, this method's mean error, and its root-mean-square error in a change, were: density 1% low and 5% (45 cases); Young's modulus 18% low and 21% (29 cases); index 1% high and 3% (34 cases); dielectric constant κ 3% low and 37% (76 cases); Tauc gap 13% low and 23% (31 cases, and 1 with no value). Over amorphous materials of all sorts, they were 1% high and 2% for 50 bond lengths, and 1% high and 13% for 53 coordination numbers. No formation energy or thermal conductivity was compared.", "properties": {"density": {"bar": "met", "least_change_taken_as_resolved": "12%"}, "Young's modulus": {"bar": "missed, with an error in a change of 21% (23% among films), against a bar of 11% and 64% for predicting no change", "least_change_taken_as_resolved": "26%"}, "refractive index": {"bar": "missed, with an error in a change of 4.1% among films, against a bar of 3.5% and 19% for predicting no change", "least_change_taken_as_resolved": "7%"}, "dielectric constant κ": {"bar": "missed, with an error in a change of 37% (45% among films), against a bar of 15% and 90% for predicting no change", "least_change_taken_as_resolved": "57%"}, "Tauc gap": {"bar": "missed, with an error in a change of 23%, against a bar of 9% and 39% for predicting no change", "least_change_taken_as_resolved": "26%"}, "mean bond length": {"bar": "missed, with an error in a change of 2.7% among films, against a bar of 2% and 22% for predicting no change", "least_change_taken_as_resolved": "4%"}, "mean coordination number": {"bar": "missed, with an error in a change of 13% (15% among films), against a bar of 10% and 69% for predicting no change", "least_change_taken_as_resolved": "17%"}}}, "known_limit": "In the comparison with measurements, five of nine films with much La or Zr had a calculated κ of 1.6 to 1.8 times the measured one, though two of LaLuO₃ had a third too little. So a rise in κ that comes from adding either may not be real.", "atoms_in_the_cell": {"Al": 8, "La": 21, "Lu": 6, "O": 60, "Sc": 5}, "density_g_per_cm3": 5.943, "youngs_modulus_gpa": 83.795, "mean_coordination": 5.975, "mean_bond_length_angstrom": 2.312, "formation_energy_ev_per_atom": -3.615, "static_dielectric_constant": 21.711, "refractive_index": 1.996, "tauc_gap_ev": 5.243, "bulk_modulus_gpa": 81.281, "shear_modulus_gpa": 31.545, "electronic_dielectric_constant": 3.87, "hse06_gap_between_levels_at_gamma_ev": 4.88, "failures": [], "structure_from_the_learned_potential": {"cubic_cell_side_angstrom": 11.491, "positions_angstrom": {"Al": [[0.143, 7.215, 1.898], [9.521, 5.986, 7.547], [6.16, 7.754, 3.571], [8.214, 6.571, 10.126], [5.434, 8.05, 9.239], [4.302, 5.299, 3.109], [9.646, 3.586, 5.151], [0.212, 2.06, 3.778]], "La": [[1.535, 5.467, 5.086], [3.243, 5.508, 8.502], [8.984, 9.549, 9.151], [7.195, 9.281, 5.978], [9.298, 6.728, 4.27], [1.815, 4.505, 1.317], [0.239, 10.147, 4.244], [4.428, 11.42, 4.135], [3.35, 9.133, 6.66], [5.728, 10.389, 0.33], [7.0, 3.576, 9.662], [11.32, 2.669, 9.617], [8.354, 0.298, 3.654], [5.64, 0.23, 8.293], [1.095, 0.9, 1.053], [9.39, 3.888, 1.209], [8.94, 8.865, 1.63], [2.146, 1.943, 6.421], [5.67, 6.267, 0.48], [3.019, 8.241, 2.228], [5.311, 2.261, 1.322]], "Lu": [[3.303, 2.518, 10.207], [8.938, 1.36, 7.515], [0.074, 7.967, 7.162], [8.845, 0.6, 11.205], [6.626, 5.917, 6.81], [0.022, 6.123, 10.192]], "O": [[1.953, 10.169, 0.11], [1.556, 0.998, 10.098], [2.132, 7.165, 7.049], [11.165, 5.869, 8.101], [9.101, 2.695, 9.171], [5.671, 7.771, 7.485], [6.103, 9.502, 3.884], [8.102, 5.693, 8.557], [4.596, 9.595, 9.415], [1.555, 0.991, 4.242], [0.004, 8.975, 2.025], [10.038, 0.092, 9.1], [9.976, 10.062, 11.354], [10.986, 4.517, 11.282], [4.593, 6.938, 3.75], [9.181, 9.476, 3.966], [7.288, 11.08, 10.054], [5.196, 10.451, 6.346], [5.409, 4.739, 8.059], [7.915, 11.016, 1.468], [1.885, 4.29, 10.002], [4.857, 8.439, 1.05], [4.993, 3.665, 10.941], [7.085, 7.104, 5.002], [9.753, 7.333, 10.356], [2.83, 4.172, 6.592], [0.119, 10.013, 6.523], [9.188, 5.007, 6.139], [4.41, 0.596, 10.529], [2.678, 9.584, 4.375], [11.392, 3.363, 4.986], [1.374, 6.512, 2.871], [6.491, 1.69, 3.416], [2.938, 4.378, 3.625], [7.975, 10.945, 7.29], [0.224, 9.116, 9.168], [10.071, 6.509, 2.058], [3.91, 2.168, 8.223], [3.684, 5.89, 1.518], [2.78, 2.429, 0.858], [2.44, 10.916, 7.95], [10.607, 1.731, 0.164], [4.531, 0.095, 1.879], [7.034, 7.922, 10.109], [8.803, 2.099, 5.459], [8.852, 4.16, 3.636], [10.593, 0.705, 3.357], [7.819, 5.307, 11.251], [4.307, 1.689, 5.575], [7.65, 2.361, 0.355], [0.335, 2.969, 2.288], [11.487, 1.509, 7.455], [4.505, 6.786, 9.968], [5.741, 4.388, 2.583], [6.057, 4.355, 5.5], [6.754, 2.16, 7.69], [9.291, 7.717, 7.149], [11.354, 7.3, 5.147], [7.233, 7.34, 2.253], [0.921, 7.234, 0.268]], "Sc": [[0.292, 9.175, 11.204], [0.361, 11.13, 8.194], [2.936, 10.848, 9.948], [6.908, 3.533, 3.989], [5.054, 3.118, 6.787]]}}, "structure_relaxed_by_dft": {"cubic_cell_side_angstrom": 11.447, "positions_angstrom": {"Al": [[0.127, 7.186, 1.899], [9.492, 5.972, 7.534], [6.108, 7.757, 3.499], [8.24, 6.542, 10.131], [5.454, 8.029, 9.225], [4.277, 5.282, 3.104], [9.583, 3.605, 5.139], [0.175, 2.065, 3.794]], "La": [[1.532, 5.462, 5.074], [3.299, 5.487, 8.459], [8.932, 9.506, 9.09], [7.091, 9.207, 5.965], [9.231, 6.727, 4.214], [1.766, 4.49, 1.353], [0.194, 10.065, 4.212], [4.386, 11.37, 4.081], [3.188, 9.162, 6.577], [5.738, 10.358, 0.306], [6.946, 3.55, 9.648], [11.271, 2.641, 9.598], [8.269, 0.254, 3.647], [5.496, 0.249, 8.2], [1.077, 0.862, 1.116], [9.351, 3.863, 1.216], [8.878, 8.834, 1.567], [2.141, 1.956, 6.374], [5.653, 6.205, 0.488], [2.976, 8.226, 2.124], [5.277, 2.255, 1.325]], "Lu": [[3.257, 2.53, 10.191], [8.86, 1.339, 7.475], [0.087, 7.92, 7.151], [8.807, 0.651, 11.088], [6.681, 5.872, 6.768], [0.128, 6.069, 10.123]], "O": [[1.961, 10.086, 0.178], [1.528, 0.95, 10.075], [2.137, 7.104, 7.02], [11.141, 5.807, 8.033], [9.005, 2.501, 9.312], [5.736, 7.725, 7.495], [6.097, 9.511, 3.821], [8.114, 5.652, 8.576], [4.608, 9.564, 9.437], [1.558, 1.019, 4.193], [11.428, 8.944, 2.001], [10.036, 0.04, 8.999], [9.948, 10.051, 11.275], [10.923, 4.511, 11.22], [4.552, 6.93, 3.712], [9.152, 9.403, 3.925], [7.25, 11.048, 9.937], [5.096, 10.351, 6.303], [5.439, 4.718, 8.026], [7.875, 10.984, 1.441], [1.845, 4.314, 9.937], [4.904, 8.409, 1.085], [4.946, 3.696, 10.907], [7.019, 7.082, 4.941], [9.783, 7.319, 10.314], [2.896, 4.166, 6.532], [0.434, 9.946, 6.497], [9.077, 5.014, 6.126], [4.394, 0.623, 10.489], [2.628, 9.55, 4.243], [11.334, 3.372, 5.013], [1.351, 6.488, 2.884], [6.412, 1.666, 3.433], [2.923, 4.338, 3.618], [7.97, 10.889, 7.155], [0.321, 9.09, 9.131], [10.017, 6.476, 2.027], [3.889, 2.239, 8.212], [3.65, 5.848, 1.505], [2.72, 2.415, 0.888], [2.549, 10.968, 7.966], [10.592, 1.709, 0.193], [4.47, 0.085, 1.835], [7.046, 7.893, 10.126], [8.729, 2.121, 5.423], [8.818, 4.168, 3.614], [10.52, 0.704, 3.384], [7.808, 5.276, 11.237], [4.318, 1.598, 5.638], [7.568, 2.35, 0.419], [0.252, 2.998, 2.318], [0.032, 1.522, 7.436], [4.496, 6.778, 9.941], [5.719, 4.378, 2.564], [6.002, 4.352, 5.437], [6.731, 2.147, 7.658], [9.25, 7.705, 7.161], [11.289, 7.324, 5.111], [7.228, 7.298, 2.232], [0.956, 7.197, 0.293]], "Sc": [[0.279, 9.123, 11.16], [0.442, 11.102, 8.189], [2.939, 10.785, 9.974], [6.883, 3.511, 3.968], [5.031, 3.127, 6.738]]}}, "run_times": ["melt and quench on the learned potential PET-MAD-S 1.6 (with VASP's single points, to correct its pressure), 6 runs (100 atoms): 6,988 to 11,383 s each on 4 vCPUs (AMD EPYC).", "r²SCAN+rVV10 relaxation in VASP, 6 runs (100 atoms): 1,806 to 10,450 s each on 16 vCPUs (AMD EPYC).", "r²SCAN response to a field in VASP, 4 runs (100 atoms): 2,657 to 5,786 s each on 16 vCPUs (AMD EPYC, Intel Xeon).", "r²SCAN+rVV10 force constants in VASP, 4 runs (100 atoms): 1,900 to 2,926 s each on 16 vCPUs (AMD EPYC).", "r²SCAN+rVV10 elastic constants in VASP, 6 runs (100 atoms): 2,870 to 4,440 s each on 16 vCPUs (AMD EPYC, Intel Xeon).", "HSE06 levels in VASP, 4 runs (100 atoms): 485 to 2,224 s each on 16 vCPUs (AMD EPYC, Intel Xeon).", "r²SCAN optical spectrum in VASP, 4 runs (100 atoms): 1,687 to 4,332 s each on 16 vCPUs (AMD EPYC)."]}